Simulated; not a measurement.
{"formula": "BaWTeO5F2", "space_group": "P2_1/c", "property": "effective masses", "method": {"name": "r²SCAN without spin–orbit coupling or phonons, as the bare bands' conductivity masses, averaged over each edge's carriers at 300 K", "program": "The DFT code and BoltzTraP2 26.3.1"}, "notes": ["A carrier's mass is the harmonic mean over directions.", "The distance to the next band is the least at one k-point, among the states within 0.1 eV of the edge.", "Spin–orbit coupling on its heavy atoms can change the masses markedly.", "Coordinates of k are in the reciprocal axes of the conventional cell.", "The remaining notes are on the crystal's structure and ground state.", "In a wide-gap oxide of Ti, V, Nb, Ta, Mo or W, the gap in r²SCAN is typically 0 to 15% below the measured edge of absorption, by our tests."], "caution": "Some of these results are doubtful; see the notes after them.", "values": {"electron_mass_mₑ": 4.0, "electron_masses_by_direction_mₑ": {"along c": 2.1, "along b": 4.2, "normal to the bc plane": 21}, "electron_density_of_states_mass_mₑ": 5.2, "effective_density_of_conduction_states_at_300_K_per_cm3": 3e+20, "conduction_bottom_at": "zone-boundary point k = (0.5, 0, 0)", "distance_to_the_next_conduction_band_eV": 0.0, "hole_mass_mₑ": 2.5, "hole_masses_by_direction_mₑ": {"at 12° from c": 1.4, "along b": 2.8, "at 12° from the normal to the bc plane": 7.8}, "hole_density_of_states_mass_mₑ": 2.9, "effective_density_of_valence_states_at_300_K_per_cm3": 1.2e+20, "valence_top_at": "zone-boundary point k = (0.5, 0, 0)", "distance_to_the_next_valence_band_eV": 0.1}, "structure": {"cell": {"a": 5.488, "b": 9.968, "c": 12.33, "beta": 115.14}, "sites": [["Ba", "4e", 0.0793, 0.044, 0.3378], ["W", "4e", 0.3875, 0.2349, 0.641], ["Te", "4e", 0.4287, 0.6114, 0.5714], ["O", "4e", 0.2657, 0.736, 0.7684], ["O", "4e", 0.2885, 0.0984, 0.15], ["O", "4e", 0.2925, 0.1617, 0.7588], ["O", "4e", 0.2897, 0.5147, 0.408], ["O", "4e", 0.4083, 0.2495, 0.9852], ["F", "4e", 0.0002, 0.6715, 0.9718], ["F", "4e", 0.4163, 0.0309, 0.5999]], "relaxed_in": "r²SCAN", "starting_structure": "a measured one from the Crystallography Open Database"}, "ground_state": {"method": "r²SCAN", "program": "dft", "energy_above_hull_meV_per_atom": 0, "magnetic_order": "none"}, "notes_on_the_results": {"on_the_method": {"known_error": "We have no test on bands as narrow as its electrons', whose masses depend strongly on the functional, and whose real carriers often hop as small polarons, while in our tests the holes' masses of nine semiconductors were 13% off HSE06's."}}, "run_times": {"this_property": ["r²SCAN single point with band energies, 7 runs (40 atoms, 16 k-points): from 11 s (bands at 2 k-points) to 98 s (bands at 320 k-points) on 16 vCPUs (AMD EPYC), summing to 6.5 min.", "BoltzTraP2, band interpolation and Boltzmann transport (40 atoms, 8 bands, 564 irreducible k-points): 12 s on 4 vCPUs (AMD EPYC).", "Together these used 1.7 vCPU-hours."]}}